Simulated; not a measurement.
{"formula": "Cs2AgPdF6", "space_group": "Fm-3m", "property": "optical response and colour of a metal", "method": {"name": "r²SCAN", "program": "dft", "known_error": "In our tests on 21 metals, its reflectance near 633 nm missed the measured one by 4 percentage points in the median, but by 19 to 28 in copper, TiN and AuAl₂, and in an earlier test by 38 in VN."}, "notes": ["The spectrum is that of independent particles, without local fields or spin–orbit coupling. The free electrons' damping isn't calculated, but taken as 0.1 eV. The transitions between bands are smeared by 0.1 eV, and their lifetimes, which would smooth peaks and dips, are left out.", "A reflectance is a flat surface's at normal incidence, and the colour is that of its mirror reflection in daylight. They and ε are means over polarisations. The film is free-standing and has that mean ε, and the sunlight is AM1.5G. The sphere is far smaller than the wavelength, and a value for a range is a mean over photon energy. The dip is the lowest clear local minimum from 390 to 750 nm, and its place is only rough.", "These are the figures of the magnetic order that is given, and can change much with that order. The plasma energy and colour can be far off if the moments are false.", "The lowest plasmon is taken as the first energy at which ε₁ rises through zero with an ε₂ under 2, or under 5 if that zero is sharp. The strongest peak of energy loss can lie far higher.", "The remaining notes are on the crystal's structure and ground state.", "Without a U, r²SCAN can turn an insulating oxide or halide with moments into a metal.", "r²SCAN can give a metal moments that are too large, or that the real one lacks, and can choose the wrong order."], "caution": "The crystal's structure or ground state is in some doubt; see the notes after the results.", "values": {"unscreened_plasma_energy_of_free_electrons_eV": 1.78, "lowest_plasmon_eV": 1.03, "interband_onset_eV": null, "width_of_clear_window_above_plasmon_eV": 0.1, "reflectance_percent": {"450 nm": 26, "550 nm": 21, "633 nm": 6, "650 nm": 5}, "permittivity_at_633_nm": {"ε1": 2.7, "ε2": 0.54}, "dip_in_reflectance": {"wavelength_nm": 660, "reflectance_percent": 5}, "interband_ε2": {"0.5 eV": 6.2, "0.75 eV": 0.48, "1 eV": 0.19, "1.25 eV": 1.5, "1.5 eV": 1.5, "2 eV": 0.4, "3 eV": 1.2, "5 eV": 0.6}, "colour_CIELAB": {"L*": 51, "a*": -25, "b*": -13, "C*": 28}, "sunlight_absorbed_by_an_opaque_piece_percent": 77, "daylight_through_a_10_nm_film_percent": 76, "absorption_of_a_small_sphere_in_water_um2_per_um3": {"400 to 700 nm": 21, "700 to 1350 nm": 8.0}, "mean_interband_ε2_from_800_to_2500_nm": 1.3}, "structure": {"cell": {"a": 8.83}, "sites": [["Cs", "8c", 0.25, 0.25, 0.25], ["Ag", "4a", 0, 0, 0], ["Pd", "4b", 0.5, 0.5, 0.5], ["F", "24e", 0.2645, 0, 0]], "relaxed_in": "r²SCAN", "starting_structure": "a calculated one from the Alexandria database"}, "ground_state": {"method": "r²SCAN", "program": "dft", "energy_above_hull_meV_per_atom": 0, "magnetic_order": "ferromagnetic"}, "notes_on_the_results": {"notes": ["With the transitions between bands, the lowest plasmon lies at 1.03 eV, where the mean ε₁ rises through zero and ε₂, with the free electrons' part, is 0.61.", "Up to 8 eV, the mean ε₂ of the transitions between bands has local peaks of 1.5 at 1.4 eV, 6.7 at 2.4 eV, 1.5 at 5.8 eV and 1.7 at 6.4 eV. It is already over 1 at 0.3 eV, the lowest energy that is looked at, so no onset is given. But it falls under 1 higher up. Counting only energies below 5 eV, it stays there longest from 3.04 eV, and that stretch ends at 5.19 eV. It stays under 1 from the plasmon up to 1.13 eV, which is a clear window of 0.10 eV, less than the transitions are smeared by.", "Between 0.5 and 5 eV, a small sphere of it in water absorbs with its most prominent peak at 0.84 eV, where its cross-section for each volume is 124 μm² per μm³ and ε is −3.5 + 0.73i. The sphere's plasmon needs ε₁ near −3.5 and a small ε₂.", "The remaining notes are on the crystal's structure and ground state.", "The Pd ions lie on a symmetry axis and, by a rough count from the net moment, may have their d level partly filled. Uniform strains that split it led to no clearly lower state, but no run started from a Jahn–Teller distortion that alternates from ion to ion. So r²SCAN could have missed a gap that needs such a distortion, or an order of the orbitals or charges."]}, "run_times": {"this_property": ["r²SCAN single point with independent-particle optics (10 atoms, 8×8×8 k-mesh, 107 bands, k·p interpolation between the k-points, spin-polarised): 2.2 min on 4 vCPUs (Intel Xeon)."]}}